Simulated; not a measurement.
{"formula": "Ba2Pt3AgGa4", "space_group": "P-4m2", "property": "orbital make-up of the electronic states", "method": {"name": "r²SCAN, with Löwdin's projections of the states", "program": "our DFT code", "known_error": "In our tests on 61 crystals, our DFT code and VASP agreed within 0.05 eV on a centre and 1 point on a share nine times in ten, but another choice of orbitals often changes a share by 10 to 60% of itself, and typically moves a centre by 0.1 eV, or by 0.3 for an early metal's d and 0.7 for a metal's p."}, "notes": ["Our DFT code projects the states on free atoms' orbitals, made orthogonal by Löwdin's method, and our own script averages over energy, so counts and shares are approximate.", "A shell's centre is the mean energy of the middle 80% of its filled states, over all its element's atoms, and its marks are the means around their 10% and 90% points. Its count includes its share of the bonds, so a formally empty shell has one too.", "Energies are from the Fermi level, and states are counted down to −12 eV, or −17 for Ba 5p, Ga 4s and Ga 4p. A shell may have gaps between its marks, so its centre is a mean and needn't be a level. Weight in a distant band can pull a mark far out, and the centre too.", "Densities of states are of both spins, and are converged to about 5%, except beside narrow peaks and in dips. Those at the Fermi level are averaged over about 0.1 eV, so beside a steep edge they take in its tail.", "The rest of the states lies in shells that aren't named, such as most elements' outer s, or in no orbital, as between the atoms. Most metals' empty p shells aren't projected on, so their neighbours' counts and shares take in part of that weight.", "The empty d shell of Ba is projected on for the shares, and not for the counts.", "The d shell of Ba is wide enough to take in part of the neighbours' states, so its weight at the Fermi level can be too high.", "These states are calculated without spin–orbit coupling, which would split Ba 5p and Pt 5d."], "structure": {"cell": {"a": 4.556, "c": 10.346}, "sites": [["Ba", "2g", 0, 0.5, 0.2504], ["Pt", "1a", 0, 0, 0], ["Pt", "2g", 0, 0.5, 0.6218], ["Ag", "1b", 0.5, 0.5, 0], ["Ga", "1c", 0.5, 0.5, 0.5], ["Ga", "1d", 0, 0, 0.5], ["Ga", "2g", 0, 0.5, 0.8766]], "relaxed_in": "r²SCAN", "starting_structure": "a calculated one from the Alexandria database"}, "values": {"filled_shells": {"Ba 5p": {"electrons_per_atom": 5.9, "centre_eV": -13.35, "lower_mark_eV": -13.5, "upper_mark_eV": -12.0}, "Pt 5d": {"electrons_per_atom": 9.1, "centre_eV": -3.24, "lower_mark_eV": -4.6, "upper_mark_eV": -2.0}, "Ag 4d": {"electrons_per_atom": 9.7, "centre_eV": -5.41, "lower_mark_eV": -6.3, "upper_mark_eV": -4.3}, "Ga 4s": {"electrons_per_atom": 1.4, "centre_eV": -6.32, "lower_mark_eV": -8.4, "upper_mark_eV": -1.4}, "Ga 4p": {"electrons_per_atom": 2.3, "centre_eV": -3.04, "lower_mark_eV": -7.6, "upper_mark_eV": -0.3}}, "states_at_the_fermi_level_per_eV_per_atom": 0.55, "mean_states_per_eV_per_atom_in_ranges_from_the_fermi_level": {"−1.5 to 0 eV": 0.4, "−0.3 to 0 eV": 0.53, "0 to 0.3 eV": 0.54, "0 to 1.5 eV": 0.47}, "shares_at_the_fermi_level_percent": {"Ga 4p": 48, "Ba 5d": 21, "Pt 5d": 16, "Ga 4s": 5, "Ag 4d": 1, "the rest": 9}, "states_at_the_fermi_level_per_eV_per_atom_of_its_element": {"Ba 5d": 0.58, "Pt 5d": 0.3, "Ag 4d": 0.07, "Ga 4s": 0.066, "Ga 4p": 0.66}}, "ground_state": {"method": "r²SCAN", "program": "our DFT code", "energy_above_hull_meV_per_atom": 39, "magnetic_order": "none"}, "notes_on_the_results": {"notes": ["Within 1.5 eV of the Fermi level the density of states, per eV and atom and averaged over about 0.1 eV, is highest (0.61) at +0.40 eV. Within 1.5 eV of the Fermi level it is lowest (0.27) at −1.15 eV."]}, "run_times": {"this_property": ["Our DFT code, r²SCAN single point with density of states, 2 runs (10 atoms, 256 k-points, 1,575-point k-mesh for the density of states): 34 to 39 s each on 16 vCPUs (AMD EPYC).", "Of these, the runs added for the analysis of the shells (methods run: r²SCAN) used 9.1 vCPU-minutes.", "Of these, the runs added for the analysis of the Fermi level (methods run: r²SCAN) used 10 vCPU-minutes.", "A calculation may also rest on runs that weren't added for it."]}}